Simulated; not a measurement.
{"formula": "Ba3CdTa2O9", "space_group": "P-3m1", "property": "point defect", "of": {"defect": "Ba on Cd's site"}, "method": {"name": "DD-RSH-CAM supercell at one k-point, with the atoms held where r²SCAN left them after a search in PBEsol, and corrected for its size", "program": "VASP 6.6.1, with our DFT code for the band gap and the permittivities, and pydefect 0.10.1 for the correction"}, "notes": ["Charges from +2 to −2 were calculated, in a supercell of 90 atoms whose images lie 10.2 Å apart. There, at one mean-value k-point, away from Γ, VASP relaxed 16 defect structures with PBEsol, and then, with r²SCAN, the best at each charge that the defect held. A relaxation stops, often at its first step in the second functional, once it is predicted to gain under 4 meV more in the first or 8 meV in the second, and that gain is counted. One that runs out of steps may have up to 50 meV left. The size correction (after Kumagai and Oba) uses a static permittivity of 32 to 52 by axis.", "An electron that might trap itself beside it wasn't sought. This Ba has no valence electron left to give once the defect's charge is 0, so at +2 the further holes are on the host's atoms. Only the nearest neighbours are listed, so longer bonds may be left out.", "The remaining notes are on the crystal's structure and ground state.", "In a wide-gap oxide of Ti, V, Nb, Ta, Mo or W, the gap in r²SCAN is typically 0 to 15% below the measured edge of absorption, by our tests.", "With spin–orbit coupling a gap in r²SCAN is usually too narrow, so it needn't be nearer the real one than the gap without."], "caution": "Some of these results are doubtful; see the notes after them.", "values": {"host_band_gap_eV": 6.29, "stable_charges": [2, 0], "transition_levels": [{"charges": "+2/0", "above_valence_band_eV": 2.1, "below_conduction_band_eV": 4.19}]}, "structure": {"cell": {"a": 5.885, "c": 7.273}, "sites": [["Ba", "1a", 0, 0, 0], ["Ba", "2d", "1/3", "2/3", 0.3369], ["Cd", "1b", 0, 0, 0.5], ["Ta", "2d", "1/3", "2/3", 0.832], ["O", "3e", 0.5, 0, 0], ["O", "6i", 0.1767, 0.8233, 0.6864]], "relaxed_in": "r²SCAN", "starting_structure": "a calculated one from the Materials Project"}, "ground_state": {"method": "r²SCAN", "program": "our DFT code", "energy_above_hull_meV_per_atom": 0, "magnetic_order": "none"}, "notes_on_the_results": {"notes": ["VASP then ran DD-RSH-CAM on four of the defect's structures and on the perfect cell, with the atoms held. Those are the states that were stable in r²SCAN or might become so, and the hybrid hasn't tested any other charge. The valence-band top is the perfect cell's highest level, moved by r²SCAN's step from its k-point to the true top, and the gap of 6.3 eV is DD-RSH-CAM's by our DFT code. These values leave out spin–orbit coupling, which narrows the ground state's gap by 0.14 eV. DD-RSH-CAM's share of exact exchange falls from 100% at short range to 23% at long range, which is the inverse of the crystal's electronic permittivity, and is half way between at 0.3 Å. Where a band edge is made of d levels whose shell isn't full, DD-RSH-CAM's gap can be far too wide: by 1 to 3 eV in the monoxides from MnO to NiO (Liu et al., 2020, J. Phys.: Condens. Matter 32, 015502). In our tests it is 0.7 eV too wide in TiO₂, whose shell is empty, and in LiCoO₂, whose cobalt has no moment, it is 6.5 eV where HSE06 gives 4.2.", "As the Fermi level rises through the gap, the defect's charge goes from +2 to 0. (+2/0) lies 2.10 eV above the valence-band top and 4.19 eV below the conduction-band bottom. It takes more than one electron at once (negative U), and there the charge +1 lies 0.23 eV higher. No negative state was found to be stable in the gap.", "Counting from the valence-band top, the study from r²SCAN's energies, in HSE06's gap of 5.1 eV, has (+2/0) at 1.28 eV. That puts (+2/0) 3.81 eV below HSE06's conduction-band bottom.", "At a charge of 0, it has 6 O at 2.40 to 2.49 Å, where Cd had 6 O at 2.25 Å. At a charge of +2, it has 6 O at 2.43 to 2.72 Å, where Cd had 6 O at 2.25 Å, and lies 0.5 Å off the site, and one O atom has moved 1.4 Å off its site, and two O have formed a bond of 1.49 Å.", "At a charge of +2, DD-RSH-CAM leaves a force of 1.1 eV/Å, net of any in the perfect cell, on an atom, so that state might gain up to some tenths of an eV by relaxing.", "In the study in r²SCAN, but for the move of the valence-band top to HSE06's, the last hole at a charge of +2 is bound hardly more deeply, if at all, than one that traps itself in the perfect crystal, which gains 0.72 eV with its self-interaction avoided. So it may belong or pass to the host, and that charge may not be stable."], "on_the_method": {"known_error": "This sort of defect wasn't checked systematically, but donors' levels deeper than 0.1 eV were 0.4 eV from measured ones on average, and anion vacancies' 0.2 eV."}}, "run_times": {"this_property": ["Our DFT code, r²SCAN DFPT permittivity and Born charges with their ground state (15 atoms, 4×4×4 k-mesh, further k-points of its own for the field's response): 13 s on 16 vCPUs (AMD EPYC).", "Our DFT code, RPA@r²SCAN dielectric matrix at one q-point with its ground state (15 atoms, 9 k-points, 910 empty bands, 150 eV screening cutoff): 22 s on 16 vCPUs (Intel Xeon).", "Our DFT code, DD-RSH-CAM single point (15 atoms, 36 k-points): 20 s on 16 vCPUs (Intel Xeon).", "Our DFT code, DD-RSH-CAM's screened stand-in single point with band energies (15 atoms, 36 k-points, bands at 3 k-points): 44 s on 16 vCPUs (Intel Xeon).", "Our DFT code, r²SCAN single point (15 atoms, 4×4×4 k-mesh): 4 s on 4 vCPUs (AMD EPYC 9R45).", "Our DFT code, HSE06 single point with band energies (15 atoms, 36 k-points, bands at 3 k-points): 76 s on 16 vCPUs (Intel Xeon).", "Our DFT code, r²SCAN single point with band energies (15 atoms, 100 k-points, bands at 4 k-points): 16 s on 4 vCPUs (Intel Xeon).", "Our DFT code, r²SCAN DFPT Γ-point phonons, permittivity and Born charges with their ground state (15 atoms, 4×4×4 k-mesh, further k-points of its own for the field's response): 34 s on 16 vCPUs (AMD EPYC).", "pydefect, finite-size charge corrections, 24 runs: 1 to 6 s each on 4 vCPUs, summing to 56 s.", "Its runs, timed or not, include those on the perfect crystal, and the semilocal search for the defect's structures."]}}